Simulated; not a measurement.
{"formula": "Cr4V2O9", "space_group": "P-3c1", "property": "electronic permittivity and Born charges", "method": {"name": "HSE06 perturbation theory, with the ions held, on the structure from r²SCAN+U (U = 1 eV on Cr and 1 eV on V), in its magnetic order", "program": "dft", "known_error": "In our tests of HSE06 on 15 magnetic insulators, beside four in which it gave no value or didn't finish, the electronic permittivity was typically 6% from the measured one, and no crystal's mean error was much over 10%, except in two compounds of Eu, whose values were 20 and 51% too high."}, "notes": ["The indices and the reflectance, at normal incidence, hold well below the gap and above the vibrations, and the polarisability is by Clausius and Mossotti's relation. A single permittivity is a mean over directions, and the single index and the reflectance follow from the mean electronic permittivity. The principal indices are listed lowest first, and the birefringence is their spread.", "Tensors have x along a and y in the plane of a and b, and a Born tensor is that of the atom at its site's listed position, with a row for each direction of the field. An element's sites are numbered in the structure's order.", "The structure's stability wasn't tested in HSE06.", "The remaining notes are on the crystal's structure and ground state.", "In our tests on oxides, the gap in r²SCAN with a U missed measured ones by 0.5 eV on average, and was about as often too wide as too narrow.", "r²SCAN+U can choose the wrong magnetic order, or give one to a crystal that really has none."], "caution": "Some of these results are doubtful; see the notes after them.", "values": {"electronic_permittivity": 5.42, "refractive_index": 2.33, "principal_refractive_indices": [2.323, 2.331, 2.331], "birefringence": 0.008, "reflectance_below_the_gap": 0.159, "electronic_polarisability_Å3_per_formula_unit": 21.1, "electronic_permittivity_tensor": [[5.43, 0, 0], [0, 5.43, 0], [0, 0, 5.4]], "born_charges_e": [{"site": "Cr1", "mean": 3.34, "tensor": [[3.36, -0.12, 0], [0.12, 3.36, 0], [0, 0, 3.32]]}, {"site": "Cr2", "mean": 3.34, "tensor": [[3.3, 0.21, 0], [-0.21, 3.3, 0], [0, 0, 3.4]]}, {"site": "V", "mean": 3.65, "tensor": [[3.69, 0.34, 0], [-0.34, 3.69, 0], [0, 0, 3.55]]}, {"site": "O1", "mean": -2.16, "tensor": [[-2.14, 0, 0], [0, -2.02, 0.72], [0, 0.88, -2.3]]}, {"site": "O2", "mean": -2.36, "tensor": [[-2.12, -0.17, 0.68], [-0.13, -2.7, -0.52], [0.8, -0.43, -2.27]]}]}, "structure": {"cell": {"a": 4.987, "c": 13.743}, "sites": [["Cr", "4d", "1/3", "2/3", 0.0134], ["Cr", "4d", "1/3", "2/3", 0.3186], ["V", "4c", 0, 0, 0.1491], ["O", "6f", 0.3064, 0, 0.25], ["O", "12g", 0.0268, 0.3635, 0.9174]], "relaxed_in": "r²SCAN+U (U = 1 eV on Cr and 1 eV on V)", "starting_structure": "a calculated one from the Alexandria database"}, "ground_state": {"method": "r²SCAN+U", "program": "dft", "energy_above_hull_meV_per_atom": 8, "magnetic_order": "antiferromagnetic"}, "notes_on_the_results": {"notes": ["Where the gap without exact exchange is narrow or closed, as it is here, HSE06's electronic permittivity can be far off."]}, "run_times": {"this_property": ["HSE06 single point (30 atoms, 36 k-points, spin-polarised): 5.5 min on 16 vCPUs (Intel Xeon).", "HSE06 DFPT permittivity and Born charges with their ground state (30 atoms, 36 k-points, further k-points of its own for the field's response, spin-polarised): 12 min on 32 vCPUs (Intel Xeon).", "Together these used 7.8 vCPU-hours."]}}